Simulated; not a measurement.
{"formula": "Sc2ZnAl3", "space_group": "Fmmm", "property": "relaxed structure and formation energy", "method": {"name": "r²SCAN", "program": "dft", "known_error": "On alloys and other crystals with few anions or none in our tests, it missed measured formation enthalpies by 0.05 eV per atom and volumes by 1.5% on average. Its competing phases and elements may have used any of our builds. Put on one zero, their energies agreed within 0.13 meV per atom in nine of ten, but about one magnetic run in fifty ended in another state."}, "notes": ["A learned potential took the relaxation's first steps, and DFT finished it. No distortion of lower symmetry was looked for, except any that an order of spins or orbitals brings, so the crystal may be unstable against one.", "The hull is built from a list of measured and predicted phases of these elements, in the same method. Most of those were relaxed by a learned potential and then loosely by DFT, which in a few left the potential's cell as it was.", "In our tests the cohesive energies of 22 transition metals missed by 0.4 eV per atom on average, and a compound carries its elements' errors in proportion.", "The states at the Fermi level are averaged over about 0.1 eV.", "A label such as Sc1 counts that element's sites, in the structure's order.", "The formation energy is relative to hcp Sc (ferromagnetic in r²SCAN, unlike the real metal; the moments lower that metal by about 40 meV per Sc atom), hcp Zn and fcc Al."], "values": {"formation_energy_eV_per_atom": -0.493, "energy_above_hull_meV_per_atom": 16, "cohesive_energy_eV_per_atom": 3.88, "band_gap_eV": 0.0, "states_at_fermi_level_per_eV_per_atom": 0.43, "unenhanced_sommerfeld_coefficient_mJ_per_K2_per_mol_of_atoms": 1.01, "density_g_per_cm3": 3.64, "volume_Å3_per_atom": 17.96, "magnetic_order": "none", "dimensions_of_bonding": 3, "is_polar": false, "nearest_neighbours_Å": {"Zn–Al": 2.51, "Sc–Al": 2.99}, "neighbours": {"Sc1": "8 Al at 2.99 Å, 4 Zn at 3.01 Å and 2 Sc at 3.21 Å", "Sc2": "10 Al (4 at 2.99 and 6 at 3.03 Å), 2 Zn at 3.01 Å and 2 Sc at 3.20 and 3.21 Å", "Zn": "5 Al (3 at 2.51 and 2 at 3.21 Å) and 6 Sc at 3.01 Å", "Al1": "3 Zn (1 at 2.51 and 2 at 3.21 Å), 2 Al at 2.58 Å and 6 Sc (4 at 2.99 and 2 at 3.03 Å)", "Al2": "1 Zn at 2.51 Å, 4 Al (2 at 2.58 and 2 at 3.21 Å) and 6 Sc (4 at 2.99 and 2 at 3.03 Å)"}, "lowest_mixture_of_other_formulas": [{"formula": "ScAl2", "space_group": "Fd-3m", "share_of_atoms": 0.5, "formation_energy_eV_per_atom": -0.53, "structure_is_from": "the Materials Project"}, {"formula": "ScZnAl", "space_group": "P6_3mc", "share_of_atoms": 0.5, "formation_energy_eV_per_atom": -0.489, "structure_is_from": "our own calculations"}], "energy_above_that_mixture_meV_per_atom": 16}, "structure": {"cell": {"a": 6.415, "b": 8.808, "c": 15.257}, "sites": [["Sc", "8f", 0.25, 0.25, 0.25], ["Sc", "8g", 0.2497, 0, 0], ["Zn", "8i", 0, 0, 0.3331], ["Al", "8i", 0, 0, 0.1689], ["Al", "16m", 0, 0.2467, 0.4154]], "relaxed_in": "r²SCAN", "before_relaxation": {"source": "a calculated one from the Alexandria database", "space_group": "Fmmm", "cell": {"a": 6.385, "b": 8.876, "c": 15.378}, "sites": [["Sc", "8f", 0.25, 0.25, 0.25], ["Sc", "8g", 0.249, 0, 0], ["Zn", "8i", 0, 0, 0.333], ["Al", "8i", 0, 0, 0.1689], ["Al", "16m", 0, 0.2471, 0.4156]]}}, "notes_on_the_results": {"notes": ["Another structure of this formula, one built by analogy with a form of Zr₂ZnAl₃, in space group R-3m, lies 14 meV per atom below the crystal. That structure has a formation energy of −0.508 eV per atom and 17.6 Å³ per atom, and is listed with 6 atoms in its primitive cell. On its own mesh of k-points, that structure's gap is zero in r²SCAN.", "The relaxed crystal is itself among the listed phases, one from Alexandria.", "No lower state came from starting with parallel or opposed spins."]}, "run_times": {"relaxation_and_ground_state": ["The learned potential PET-MAD, first guess at the structure, which DFT may not use (12 atoms): 15 s on 4 vCPUs (AMD EPYC).", "r²SCAN single point, 11 runs: from 8 s (12 atoms, 48 k-points, spin-polarised) to 57 s (24 atoms, 96 k-points, spin-polarised, light settings) on 4 vCPUs, summing to 3.7 min.", "r²SCAN single point, 2 runs (24 atoms, 96 k-points, spin-polarised, light settings): 15 s each on 16 vCPUs.", "r²SCAN relaxation, 2 runs (12 atoms): 10 s (189 k-points, 5 steps) and 10 s (504 k-points, 3 steps) on 16 vCPUs.", "r²SCAN single point with band energies (12 atoms, 245 k-points, bands at 183 k-points): 36 s on 4 vCPUs (AMD EPYC).", "Together these used 32 vCPU-minutes."]}}